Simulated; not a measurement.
{"formula": "La2Cu3Zn6", "space_group": "P-62m", "property": "Bader charges", "method": {"name": "r²SCAN, with Bader's analysis of the density", "program": "our DFT code", "known_error": "In our tests on over 100 crystals, our DFT code's and VASP's mean charges of an element differed by 0.01 e in the median, and by about 0.3 e at most, in perchlorates, where our DFT code's match a calculation with all the electrons."}, "notes": ["Sites are numbered by element in the order of the structure's list, and are given only where an element's atoms differ by 0.05 e or more.", "A Bader charge is not an oxidation state: in a salt it's usually smaller, and in an alloy it also counts how the atoms share the space.", "Our own script averages the atoms' charges, and gives any maximum of the density on a bond between two like atoms of a non-metal or metalloid to those atoms.", "Electrons between the atoms, as in an electride, count as an atom's unless the density has a maximum there."], "structure": {"cell": {"a": 7.479, "c": 4.148}, "sites": [["La", "2c", "1/3", "2/3", 0], ["Cu", "3g", 0.3817, 0, 0.5], ["Zn", "3f", 0.1942, 0, 0], ["Zn", "3g", 0.726, 0, 0.5]], "relaxed_in": "r²SCAN", "starting_structure": "a calculated one from the Alexandria database"}, "values": {"mean_charges_e": {"La": 1.47, "Cu": -0.63, "Zn": -0.17}, "charges_of_unlike_sites_e": {"Zn1": -0.26, "Zn2": -0.09}, "mean_basin_volumes_Å3": {"La": 22.6, "Cu": 17.9, "Zn": 17.0}}, "ground_state": {"method": "r²SCAN", "program": "our DFT code", "energy_above_hull_meV_per_atom": 102, "magnetic_order": "none"}, "run_times": {"this_property": ["Our DFT code, r²SCAN single point with Bader charges (11 atoms, 588 k-points): 45 s on 4 vCPUs (AMD EPYC)."]}}